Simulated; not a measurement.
{"formula": "Zn2SiO4", "space_group": "Pnma", "property": "effective masses", "method": {"name": "r²SCAN without spin–orbit coupling or phonons, as the bare bands' conductivity masses, averaged over each edge's carriers at 300 K", "program": "The DFT code and BoltzTraP2 26.3.1", "known_error": "In our tests against HSE06 with spin–orbit coupling, r²SCAN's mean masses were 8% off for the electrons of 12 semiconductors and 13% off for the holes of nine, which were mostly too light."}, "notes": ["A carrier's mass is the harmonic mean over directions.", "The distance to the next band is the least at one k-point, among the states within 0.1 eV of the edge.", "Coordinates of k are in the reciprocal axes of the conventional cell.", "The remaining notes are on the crystal's structure and ground state.", "A crystal with this formula and space group has been made, but this one began from another, predicted structure, and needn't have the same arrangement of atoms.", "The gap in r²SCAN is typically 20 to 30% too narrow, by our tests."], "caution": "Some of these results are doubtful; see the notes after them.", "values": {"electron_mass_mₑ": 0.35, "electron_masses_by_direction_mₑ": {"along b": 0.34, "along c": 0.34, "along a": 0.36}, "electron_density_of_states_mass_mₑ": 0.34, "effective_density_of_conduction_states_at_300_K_per_cm3": 5.1e+18, "conduction_bottom_at": "Γ", "distance_to_the_next_conduction_band_eV": 1.77, "hole_mass_mₑ": 2.7, "hole_masses_by_direction_mₑ": {"along b": 2.0, "along c": 2.8, "along a": 3.9}, "hole_density_of_states_mass_mₑ": 8.1, "effective_density_of_valence_states_at_300_K_per_cm3": 5.8e+20, "valence_top_at": "zone-boundary point k = (0, 0.5, 0.5)", "distance_to_the_next_valence_band_eV": 0.0}, "structure": {"cell": {"a": 10.255, "b": 6.011, "c": 4.787}, "sites": [["Zn", "4a", 0, 0, 0], ["Zn", "4c", 0.2199, 0.25, 0.4844], ["Si", "4c", 0.404, 0.25, 0.9265], ["O", "4c", 0.0518, 0.25, 0.7176], ["O", "4c", 0.4071, 0.25, 0.265], ["O", "8d", 0.1646, 0.5328, 0.2803]], "relaxed_in": "r²SCAN", "starting_structure": "a calculated one from the Materials Project"}, "ground_state": {"method": "r²SCAN", "program": "dft", "energy_above_hull_meV_per_atom": 63, "magnetic_order": "none"}, "notes_on_the_results": {"notes": ["Two bands meet at the valence top, to within 5 meV.", "HSE06 puts the valence top at Γ, so the holes' masses may differ from these.", "The remaining notes are on the crystal's structure and ground state.", "The crystal lies 63 meV per atom above another structure of this formula, a measured one (COD 9007627) in space group R-3."]}, "run_times": {"this_property": ["r²SCAN single point with band energies, 6 runs (28 atoms, 36 k-points): from 9 s (bands at 42 k-points) to 31 s (bands at 245 k-points) on 16 vCPUs, summing to 1.8 min.", "r²SCAN single point with band energies (28 atoms, 36 k-points, bands at 1 k-point): 12 s on 4 vCPUs (Intel Xeon).", "BoltzTraP2, band interpolation and Boltzmann transport (28 atoms, 7 bands, 603 irreducible k-points): 16 s on 4 vCPUs (Intel Xeon).", "Together these used 30 vCPU-minutes."]}}